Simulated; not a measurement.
{"material": "amorphous Si₅₀N₃₅H₁₅ at 2.273 g/cm³", "nominal_atomic_percent": {"H": 15.0, "N": 35.0, "Si": 50.0}, "how_its_cells_were_made": "Learned potentials (NEPs) cooled 6 melts of about 112 atoms (starting temperature 3500 to 3900 K) at 7.7 to 120 K/ps, at the stated density. Of several coolings of each, the amorphous one of lowest energy was annealed by the learned potential PET-MAD. The amorphous ones were 6 from NEP89. VASP, in r²SCAN+rVV10 without spin, then relaxed each glass's atoms at 0 K. Springs hindered gas molecules from forming while it was hot. The density is an input. So fast a quench leaves far more dangling bonds than a real film has, and the composition may really crystallise or unmix.", "cell": "Number 2 of 6. One cell's values scatter about the glass's.", "atoms_in_the_cell": {"H": 17, "N": 39, "Si": 56}, "structure": {"method": "A learned potential's quench, last relaxed in r²SCAN+rVV10 by our DFT code.", "cubic_cell_side_angstrom": 11.599, "positions_angstrom": {"H": [[0.75, 6.86, 0.03], [1.29, 2.67, 5.72], [9.45, 6.92, 0.25], [0.57, 3.85, 10.09], [4.54, 5.01, 10.57], [10.57, 2.22, 1.68], [1.9, 4.78, 6.5], [2.52, 8.87, 3.74], [4.25, 3.91, 5.84], [3.52, 1.21, 4.0], [1.11, 6.46, 8.43], [0.84, 2.87, 7.93], [10.47, 4.82, 11.21], [9.33, 6.14, 6.45], [4.58, 8.28, 4.03], [10.69, 4.33, 6.24], [4.2, 9.39, 5.77]], "N": [[5.5, 8.33, 0.48], [0.68, 7.14, 3.14], [8.81, 0.18, 1.03], [5.87, 5.37, 4.48], [6.86, 3.96, 6.69], [5.75, 11.16, 4.6], [11.36, 9.34, 4.61], [10.8, 0.1, 3.17], [9.77, 7.13, 4.21], [3.61, 1.55, 11.33], [6.2, 2.63, 4.26], [5.28, 10.99, 11.27], [10.35, 5.25, 2.22], [5.02, 8.66, 3.2], [1.21, 2.14, 3.15], [7.79, 6.64, 2.78], [6.74, 10.43, 2.05], [6.65, 4.24, 2.02], [8.05, 0.79, 3.71], [9.5, 8.82, 6.6], [2.8, 7.81, 1.36], [0.72, 9.67, 2.05], [3.05, 5.62, 4.32], [9.53, 9.26, 2.3], [1.9, 5.2, 1.71], [9.51, 11.12, 5.62], [5.99, 1.41, 1.7], [8.24, 2.64, 0.36], [2.47, 10.61, 0.1], [0.53, 4.61, 4.2], [4.71, 6.11, 2.13], [10.82, 10.12, 11.42], [8.58, 4.42, 4.55], [3.96, 3.35, 2.6], [0.7, 6.95, 5.85], [7.61, 9.12, 4.4], [0.83, 0.63, 0.88], [10.44, 2.24, 4.77], [7.94, 9.61, 11.34]], "Si": [[6.27, 5.76, 2.82], [0.35, 7.38, 7.54], [5.32, 1.14, 0.03], [0.04, 1.28, 2.23], [0.57, 9.82, 8.09], [0.47, 2.9, 4.52], [8.01, 7.06, 9.06], [8.26, 9.81, 5.89], [6.24, 9.84, 3.57], [0.44, 5.48, 2.69], [3.62, 6.11, 10.12], [10.5, 10.51, 9.68], [2.68, 11.07, 8.56], [3.27, 0.71, 6.65], [6.79, 10.24, 7.7], [6.69, 1.06, 4.84], [4.37, 5.32, 5.39], [3.39, 5.03, 2.66], [6.36, 9.83, 0.47], [9.6, 7.26, 7.38], [10.98, 9.99, 3.06], [2.92, 1.9, 2.83], [1.56, 5.53, 5.27], [4.6, 2.14, 8.04], [7.45, 0.42, 2.12], [9.6, 3.5, 5.66], [5.95, 8.0, 8.41], [8.35, 9.39, 9.64], [4.42, 6.29, 7.67], [2.13, 6.44, 0.45], [2.58, 0.66, 0.82], [4.78, 10.75, 6.0], [9.41, 1.47, 0.08], [0.77, 10.51, 0.56], [5.68, 2.88, 2.61], [2.96, 1.59, 9.67], [8.62, 8.14, 3.37], [0.76, 2.53, 9.39], [9.68, 0.7, 4.35], [3.76, 10.24, 10.55], [7.14, 2.35, 10.51], [8.2, 3.05, 7.54], [6.75, 1.14, 7.41], [9.15, 5.68, 3.49], [10.25, 1.31, 9.49], [10.75, 9.97, 6.13], [1.74, 8.4, 2.58], [5.68, 4.3, 7.95], [4.5, 7.79, 1.78], [6.9, 4.07, 5.0], [7.68, 4.2, 0.63], [11.38, 7.62, 4.53], [4.75, 8.12, 10.47], [7.47, 4.46, 9.47], [9.64, 5.49, 0.65], [9.29, 10.08, 0.76]]}}, "density": {"method": "It's an input.", "g_per_cm3": 2.27}, "pressure": {"method": "The static pressure at that density, in r²SCAN+rVV10 by our DFT code.", "known_error": "It was within 1.5 GPa of VASP's in 19 films. It depends on the quench, and isn't a prediction of a deposited film's stress.", "gpa": -3.9}, "thermal_conductivity": {"method": "Calculated by the harmonic theory of Allen and Feldman, in r²SCAN+rVV10 without spin, by our plane-wave PAW DFT code. That relaxed the cell's atoms again at its volume, to 0.003 eV/Å, and found its force constants by perturbation theory, at 500 eV and the k-point (¼, ¼, ¼). They were interpolated to 4×4×4 wavevectors. The long-ranged forces of the Born charges are left out in this cell, and the levels there are smeared by 0.05 eV. A mode's diffusivity sums its couplings to the others by the heat flux, and we gave that sum's delta function a Gaussian's standard deviation of 1.4 meV, which is four spacings of the lower half of the modes. The modes have Bose–Einstein statistics, and the structure is frozen at every temperature. Anharmonicity, the long free paths of sound waves, any electrons' heat and a film's interfaces are left out.", "known_error": "It failed its check, and can read far too low. For 17 films of silicon nitride, silicon and carbon at room temperature, it gave a median 0.7 of the measured value, and 0.4 to 1.0 for eight in ten. It told them apart no better than one constant does. Hydrogenated silicon came out at a third of the measured value, and a bulk diamond-like carbon at under a tenth. Three carbon films read 0.8 to 1.5 at room temperature, and 0.4 to 0.9 at 100 K.", "at_300_k_w_per_m_k": 0.721, "along_x_y_and_z_at_300_k_w_per_m_k": [0.869, 0.712, 0.58], "by_temperature_w_per_m_k": {"100 K": 0.34, "150 K": 0.493, "200 K": 0.598, "250 K": 0.67, "300 K": 0.721, "400 K": 0.785, "500 K": 0.822, "600 K": 0.844}, "notes_on_the_results": {"cautions": ["Its response to a field was very uneven, or off by over 10% by the program's estimate, so it was run again without the field."]}}, "run_times": ["r²SCAN+rVV10 relaxation, perturbation theory with a field and Allen–Feldman sums in our DFT code (112 atoms): 965 s on 16 vCPUs (AMD EPYC).", "r²SCAN+rVV10 relaxation, perturbation theory and Allen–Feldman sums in our DFT code (112 atoms): 745 s on 16 vCPUs (AMD EPYC)."]}